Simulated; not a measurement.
{"formula": "BaNiF4", "space_group": "Cmc2_1", "property": "the electronic and static permittivities, Born charges and optical vibrations at Γ", "method": {"name": "the dielectric response, starting from the crystal as relaxed in revPBE+D3", "program": "our DFT code", "run_in": "revPBE+D3", "as_run": ["Our DFT code calculated the response to a field and the vibrations at Γ by perturbation theory in revPBE+D3, for the relaxed crystal, in its magnetic order and averaged over that order's domains."], "by_quantity": ["birefringence: revPBE+D3, of the electrons alone, at long wavelengths; in size", "refractive index: revPBE+D3, of the electrons alone, at long wavelengths"], "in_general": "Perturbation theory gives the electronic permittivity and, except in most magnets, the Born charges. Where it can't take the ground state's functional, another stands in. Harmonic vibrations give the ions' part. Against measurements, r²SCAN's electronic permittivity was typically 5% off (HSE06's 2%), at worst 31% high or 66% low, and the top frequency 3%. Across 120 crystals, r²SCAN's static permittivity was typically 4% off below 20, and 21% above. Our DFT code gives the electrons' response and force constants. A repeat uses VASP. Our own scripts take slopes where runs give only forces or Berry phases, impose symmetry and sum rules, find the modes, and apply Gonze and Lee's formulas."}, "notes": ["Our DFT code calculated the response to a field and the vibrations at Γ by perturbation theory in revPBE+D3, for the relaxed crystal, in its magnetic order and averaged over that order's domains."], "values": {"electronic_permittivity": 2.93, "static_permittivity": 12.3, "refractive_index": 1.713, "birefringence": 0.185, "lowest_optical_vibration_at_Γ_in_cm⁻¹": 46, "highest_vibration_at_Γ_without_the_longitudinal_shift_in_cm⁻¹": 450, "highest_vibration_at_Γ_with_the_longitudinal_shift_in_cm⁻¹": 467}, "structure": {"cell": {"a": 4.212, "b": 14.788, "c": 5.876}, "sites": [["Ba", "4a", 0, 0.1467, 0], ["Ni", "4a", 0, 0.4128, 0.041], ["F", "4a", 0, 0.0816, 0.5472], ["F", "4a", 0, 0.3013, 0.2365], ["F", "4a", 0, 0.3355, 0.765], ["F", "4a", 0, 0.4733, 0.3571]], "relaxed_in": "revPBE+D3", "starting_structure": "a measured one from the Crystallography Open Database"}, "notes_on_the_results": {"notes": ["Electronic permittivity ε∞, with the ions held: 3.29 along a, 2.65 along b and 2.86 along c, with a mean of 2.93. Well below the gap and above the vibrations, the mean gives a refractive index of 1.713, and the birefringence is 0.185.", "Born charges in e, as means over directions: Ba +2.71 (principal values +2.36, +2.88 and +2.89), Ni +2.13, F1 −1.21 (principal values −1.96, −0.98 and −0.68), F2 −1.27 (principal values −1.54, −1.20 and −1.08), F3 −1.25 (principal values −1.59, −1.21 and −0.95), F4 −1.11 (principal values −1.59, −0.87 and −0.87). For a shift and a field along c they are +2.75, +2.20, −0.96, −1.20, −1.49 and −1.30.", "Static permittivity, with the ions free and the cell held: 10.0 along a, 17.3 along b and 9.49 along c, with a mean of 12.3. Of the 9.35 that the ions add to the mean, 3.54 comes from the vibration at 46 cm⁻¹ (kinetic energy 59% Ba and 31% F) and 1.25 from that at 215 cm⁻¹ (64% F and 34% Ni). The polar vibrations' mean frequency, weighted by what each adds and taken over inverse squares, is 69 cm⁻¹.", "Optical vibrations at Γ, without the longitudinal shift, run from 46 to 450 cm⁻¹, and number 33. The lowest one's kinetic energy is 59% Ba and 31% F, and the highest one's 94% F. With the field that a long polar wave brings, the highest frequency in any direction is 467 cm⁻¹, and that vibration's kinetic energy is 80% F and 20% Ni."]}, "run_times": {"this_calculation": ["Our DFT code, revPBE+D3 DFPT Γ-point phonons, permittivity and Born charges with their ground state (24 atoms, 48 k-points, 64-point k-mesh for the field's response in a reduced basis, spin-polarised): 78 min on 16 vCPUs (Intel Xeon)."]}}